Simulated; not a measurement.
{"formula": "Ba6AgGa2", "space_group": "Immm", "property": "relaxed structure and formation energy", "method": {"name": "r²SCAN", "program": "dft", "known_error": "On alloys and other crystals with few anions or none in our tests, it missed measured formation enthalpies by 0.05 eV per atom and volumes by 1.5% on average. Its competing phases and elements may have used any of our builds. Put on one zero, their energies agreed within 0.13 meV per atom in nine of ten, but about one magnetic run in fifty ended in another state."}, "notes": ["DFT took every step of the relaxation. No distortion of lower symmetry was looked for, except any that an order of spins or orbitals brings, so the crystal may be unstable against one.", "The hull is built from a list of measured and predicted phases of these elements, in the same method. Most of those were relaxed by a learned potential and then loosely by DFT, which in a few left the potential's cell as it was.", "In our tests the cohesive energies of 22 transition metals missed by 0.4 eV per atom on average, and a compound carries its elements' errors in proportion.", "The states at the Fermi level are averaged over about 0.1 eV.", "A label such as Ba1 counts that element's sites, in the structure's order.", "The formation energy is relative to bcc Ba, fcc Ag and α-Ga.", "Our list of phases has no other structure of this formula, so none was compared.", "r²SCAN can give a metal moments that are too large, or that the real one lacks, and can choose the wrong order."], "values": {"formation_energy_eV_per_atom": -0.225, "energy_above_hull_meV_per_atom": 57, "cohesive_energy_eV_per_atom": 2.53, "band_gap_eV": 0.0, "states_at_fermi_level_per_eV_per_atom": 0.81, "unenhanced_sommerfeld_coefficient_mJ_per_K2_per_mol_of_atoms": 1.92, "density_g_per_cm3": 4.52, "volume_Å3_per_atom": 43.71, "magnetic_order": "ferromagnetic", "kind_of_order_is_decided_in_this_method": true, "net_moment_μB_per_formula_unit": 1.32, "dimensions_of_bonding": 3, "is_polar": false, "nearest_neighbours_Å": {"Ga–Ga": 2.54, "Ba–Ga": 3.25, "Ba–Ag": 3.54}, "neighbours": {"Ba1": "2 Ga at 3.25 and 3.90 Å, 2 Ag at 3.54 and 4.44 Å and 8 Ba at 4.13 to 4.45 Å", "Ba2": "3 Ga (2 at 3.44 and 1 at 3.47 Å), 1 Ag at 3.70 Å and 7 Ba at 4.13 to 4.39 Å", "Ba3": "3 Ga (2 at 3.39 and 1 at 4.15 Å, the nearest two 57° apart), 2 Ag at 3.90 and 4.33 Å and 8 Ba at 4.09 to 4.45 Å", "Ag1": "8 Ba (4 at 3.54 and 4 at 3.90 Å) [distorted cube]", "Ag2": "12 Ba (4 at 3.70, 4 at 4.33 and 4 at 4.44 Å) [icosahedron]", "Ga1": "1 Ga at 2.54 Å and 8 Ba (2 at 3.25, 4 at 3.44 and 2 at 4.15 Å)", "Ga2": "1 Ga at 3.24 Å and 8 Ba (4 at 3.39, 2 at 3.47 and 2 at 3.90 Å)"}, "lowest_mixture_of_other_formulas": [{"formula": "Ba8Ga7", "space_group": "P2_13", "share_of_atoms": 0.476, "formation_energy_eV_per_atom": -0.468, "structure_is_from": "the Materials Project"}, {"formula": "Ba", "share_of_atoms": 0.302}, {"formula": "BaAg", "space_group": "Pnma", "share_of_atoms": 0.222, "formation_energy_eV_per_atom": -0.267, "structure_is_from": "the Materials Project"}], "energy_above_that_mixture_meV_per_atom": 57, "lower_form_from_a_second_start": {"space_group": "Immm", "cell": {"a": 11.352, "b": 11.544, "c": 12.067}, "sites": [["Ba", "8l", 0, 0.1883, 0.2466], ["Ba", "8m", 0.3198, 0, 0.3335], ["Ba", "8n", 0.2668, 0.172, 0], ["Ag", "2a", 0, 0, 0], ["Ag", "2c", 0.5, 0.5, 0], ["Ga", "4g", 0, 0.3443, 0], ["Ga", "4j", 0.5, 0, 0.104]]}}, "structure": {"cell": {"a": 10.946, "b": 11.61, "c": 12.384}, "sites": [["Ba", "8l", 0, 0.214, 0.2033], ["Ba", "8m", 0.2787, 0, 0.3312], ["Ba", "8n", 0.3031, 0.1762, 0], ["Ag", "2a", 0, 0, 0], ["Ag", "2c", 0.5, 0.5, 0], ["Ga", "4g", 0, 0.3908, 0], ["Ga", "4j", 0.5, 0, 0.131]], "relaxed_in": "r²SCAN", "before_relaxation": {"source": "a calculated one from the Alexandria database", "space_group": "Immm", "cell": {"a": 10.879, "b": 11.556, "c": 12.515}, "sites": [["Ba", "8l", 0, 0.2204, 0.2091], ["Ba", "8m", 0.2745, 0, 0.332], ["Ba", "8n", 0.2994, 0.1778, 0], ["Ag", "2a", 0, 0, 0], ["Ag", "2c", 0.5, 0.5, 0], ["Ga", "4g", 0, 0.3884, 0], ["Ga", "4j", 0.5, 0, 0.1339]]}}, "notes_on_the_results": {"notes": ["Started from a learned potential's guess instead, DFT relaxes the crystal into another form, with space group Immm and 43.92 Å³ per atom, which is 4 meV per atom lower. That form is ferromagnetic, with moments of up to 0.12 μB within atomic spheres.", "Neighbours in that form: Ba1 has 2 Ga at 3.48 and 4.02 Å, 2 Ag at 3.68 and 3.75 Å and 9 Ba (4 at 4.25, 3 at 4.35 and 2 at 4.36 Å). Ba2 has 3 Ga (2 at 3.38 and 1 at 3.44 Å), 10 Ba at 4.02 to 4.53 Å and 1 Ag at 4.15 Å. Ba3 has 3 Ga (2 at 3.54 and 1 at 3.62 Å), 1 Ag at 3.62 Å and 9 Ba at 3.97 to 4.53 Å. Ag1 has 8 Ba (4 at 3.62 and 4 at 3.68 Å). Ag2 has 8 Ba (4 at 3.75 and 4 at 4.15 Å). Ga1 has 8 Ba (4 at 3.38, 2 at 3.48 and 2 at 3.62 Å) and 1 Ga at 3.60 Å. Ga2 has 1 Ga at 2.51 Å and 8 Ba (2 at 3.44, 4 at 3.54 and 2 at 4.02 Å). The shortest Ag–Ga distance is 3.97 Å.", "The other values and the later notes are of the crystal, and not of that form."]}, "run_times": {"relaxation_and_ground_state": ["The learned potential PET-MAD, first guess at the structure, which DFT may not use (18 atoms): 16 s on 4 vCPUs (AMD EPYC).", "r²SCAN single point, 4 runs (18 atoms): from 41 s (45 k-points, light settings) to 98 s (16 k-points, spin-polarised) on 4 vCPUs (Intel Xeon), summing to 4.5 min.", "r²SCAN single point, 16 runs (spin-polarised, light settings): from 11 s (18 atoms, 45 k-points) to 2.1 min (36 atoms, 32 k-points) on 16 vCPUs, summing to 14 min.", "r²SCAN relaxation, 9 runs (18 atoms): from 13 s (5×5×5 k-mesh, 2 steps) to 4.4 min (72 k-points, spin-polarised, 7 steps) on 16 vCPUs, summing to 12 min.", "r²SCAN single point with band energies (18 atoms, 5×5×5 k-mesh, bands at 70 k-points, spin-polarised): 57 s on 16 vCPUs (AMD EPYC).", "Together these used 7.3 vCPU-hours."]}}